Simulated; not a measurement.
{"material": "amorphous Si₅₇B₂₅P₁₈ oxide", "family": "silicate glasses and oxynitrides", "design": {"base": "Si", "second": "P", "second_percent": 18, "third": "B", "third_percent": 25, "fourth": null, "fourth_percent": 0, "nitrogen": 0}, "nominal_atomic_percent": {"B": 8.43, "O": 66.27, "P": 6.07, "Si": 19.22}, "method": "One cell of this glass, which learned potentials quenched from the melt and DFT then relaxed. One cell's values scatter about the glass's. Springs kept the hot anions from pairing. So fast a quench leaves more disorder than a real glass has, and the composition may really crystallise or unmix. VASP then calculated the cells in r²SCAN+rVV10 at one k-point, without spin. A cell counts as relaxed if no force is over 0.15 eV/Å. A learned potential proposes how the ions follow a strain or a field, and directions in which it slides are pinned. That can leave one cell's modulus a fifth too high. The moduli are Voigt's averages, an upper bound. Neighbours are counted within 1.32 times the cation's usual distance to its three nearest anions, and their means are over the cations. The mean bond length averages each kind of bond's median. The formation energy is from the elements' crystals and molecules, whose runs had their own cutoff and k-meshes, with no correction. The electrons' responses are plain r²SCAN's. The spectrum is of independent electrons on a finer mesh, with the empty bands raised by HSE06's shift. Tauc's line is fitted where α is 30,000 to 200,000 per cm, and no gap is given where it ends well below the cells' lowest transitions. The index is at 633 nm, from ε∞ in a finite field, with that spectrum's dispersion.", "check_against_measurements": {"summary": "Against measurements on dense films and bulk glasses of oxides and oxynitrides, this method's mean error, and its root-mean-square error in a change, were: density 1% low and 5% (45 cases); Young's modulus 18% low and 21% (29 cases); index 1% high and 3% (34 cases); dielectric constant κ 3% low and 37% (76 cases); Tauc gap 13% low and 23% (31 cases, and 1 with no value). Over amorphous materials of all sorts, they were 1% high and 2% for 50 bond lengths, and 1% high and 13% for 53 coordination numbers. No formation energy or thermal conductivity was compared.", "properties": {"density": {"bar": "met", "least_change_taken_as_resolved": "12%"}, "Young's modulus": {"bar": "missed, with an error in a change of 21% (23% among films), against a bar of 11% and 64% for predicting no change", "least_change_taken_as_resolved": "26%"}, "refractive index": {"bar": "missed, with an error in a change of 4.1% among films, against a bar of 3.5% and 19% for predicting no change", "least_change_taken_as_resolved": "7%"}, "dielectric constant κ": {"bar": "missed, with an error in a change of 37% (45% among films), against a bar of 15% and 90% for predicting no change", "least_change_taken_as_resolved": "57%"}, "Tauc gap": {"bar": "missed, with an error in a change of 23%, against a bar of 9% and 39% for predicting no change", "least_change_taken_as_resolved": "26%"}, "mean bond length": {"bar": "missed, with an error in a change of 2.7% among films, against a bar of 2% and 22% for predicting no change", "least_change_taken_as_resolved": "4%"}, "mean coordination number": {"bar": "missed, with an error in a change of 13% (15% among films), against a bar of 10% and 69% for predicting no change", "least_change_taken_as_resolved": "17%"}}}, "atoms_in_the_cell": {"B": 8, "O": 65, "P": 6, "Si": 19}, "density_g_per_cm3": 2.125, "youngs_modulus_gpa": 43.116, "mean_coordination": 3.788, "mean_bond_length_angstrom": 1.555, "formation_energy_ev_per_atom": -2.721, "static_dielectric_constant": 3.729, "refractive_index": 1.454, "tauc_gap_ev": 7.882, "bulk_modulus_gpa": 22.445, "shear_modulus_gpa": 18.272, "electronic_dielectric_constant": 2.094, "hse06_gap_between_levels_at_gamma_ev": 6.818, "failures": [], "structure_from_the_learned_potential": {"cubic_cell_side_angstrom": 11.336, "positions_angstrom": {"B": [[6.561, 2.291, 7.389], [10.092, 1.606, 4.117], [9.755, 8.512, 7.056], [5.033, 4.612, 3.48], [4.765, 4.67, 9.665], [2.813, 1.19, 4.963], [0.524, 2.21, 10.506], [4.456, 8.725, 2.287]], "O": [[1.756, 10.224, 9.191], [6.908, 2.045, 6.089], [3.747, 4.282, 3.404], [3.298, 8.998, 3.037], [8.743, 1.443, 4.306], [10.632, 2.81, 4.423], [2.516, 4.982, 1.103], [9.943, 5.29, 6.107], [7.332, 6.984, 2.342], [9.115, 6.899, 4.314], [5.869, 3.878, 9.888], [5.909, 6.408, 0.285], [8.383, 3.799, 10.412], [10.773, 7.955, 6.277], [4.59, 6.011, 6.279], [0.987, 9.855, 3.812], [0.557, 8.049, 9.133], [9.813, 9.642, 7.789], [4.835, 5.803, 8.895], [6.917, 1.71, 10.437], [1.549, 5.898, 10.246], [3.049, 1.018, 8.496], [4.882, 7.336, 2.517], [2.95, 2.516, 1.691], [10.466, 3.184, 7.588], [4.549, 10.816, 7.072], [1.112, 3.355, 10.947], [7.745, 10.923, 9.03], [0.394, 1.142, 6.725], [11.142, 1.353, 11.298], [3.543, 1.712, 5.99], [6.914, 5.068, 6.803], [0.212, 5.572, 8.066], [10.912, 10.096, 10.293], [2.911, 9.118, 5.673], [10.814, 0.595, 3.617], [4.205, 10.581, 10.13], [4.291, 0.317, 1.219], [4.486, 9.044, 0.92], [8.895, 0.104, 11.326], [6.523, 6.714, 4.878], [4.553, 8.232, 7.606], [7.612, 8.98, 4.13], [5.59, 9.708, 2.891], [6.455, 10.647, 0.032], [0.963, 4.115, 5.897], [5.65, 4.422, 4.705], [5.522, 9.211, 5.369], [1.715, 0.301, 2.094], [9.828, 0.92, 8.397], [7.475, 2.798, 8.27], [3.571, 4.195, 10.144], [6.643, 11.282, 4.479], [5.343, 1.931, 7.853], [0.599, 1.965, 9.129], [3.148, 11.31, 4.44], [1.568, 8.88, 0.022], [8.643, 7.681, 6.897], [1.222, 4.064, 3.195], [2.343, 0.877, 10.972], [1.837, 1.949, 4.422], [5.776, 5.056, 2.421], [2.535, 6.666, 7.893], [10.816, 10.507, 1.522], [8.327, 11.213, 6.449]], "P": [[5.924, 6.482, 1.732], [6.3, 9.813, 4.195], [0.91, 9.25, 10.11], [11.053, 1.753, 7.869], [7.237, 3.138, 9.812], [5.999, 5.517, 5.764]], "Si": [[2.567, 9.79, 4.2], [8.92, 10.973, 7.928], [2.581, 3.951, 2.33], [2.19, 4.582, 10.908], [0.86, 3.225, 4.533], [0.421, 10.958, 2.761], [4.136, 6.665, 7.733], [4.872, 10.444, 0.276], [9.622, 6.827, 5.849], [4.299, 9.351, 6.474], [7.502, 0.184, 10.535], [1.226, 6.561, 8.829], [2.834, 1.0, 1.197], [4.123, 1.022, 7.313], [11.108, 4.535, 6.919], [7.646, 7.342, 3.882], [2.852, 11.332, 9.71], [7.702, 0.87, 5.353], [10.471, 11.207, 0.11]]}}, "structure_relaxed_by_dft": {"cubic_cell_side_angstrom": 11.298, "positions_angstrom": {"B": [[6.545, 2.321, 7.362], [10.032, 1.612, 4.087], [9.759, 8.508, 7.004], [5.016, 4.568, 3.505], [4.794, 4.656, 9.66], [2.798, 1.196, 4.929], [0.524, 2.2, 10.488], [4.402, 8.662, 2.288]], "O": [[1.701, 10.23, 9.103], [6.876, 2.045, 6.064], [3.735, 4.222, 3.42], [3.256, 8.941, 3.054], [8.683, 1.438, 4.261], [10.574, 2.81, 4.419], [2.551, 4.97, 1.111], [9.907, 5.281, 6.08], [7.285, 6.959, 2.314], [9.136, 6.898, 4.249], [5.926, 3.899, 9.876], [5.842, 6.347, 0.293], [8.418, 3.667, 10.417], [10.792, 7.916, 6.253], [4.628, 6.039, 6.276], [0.955, 9.815, 3.836], [0.556, 8.031, 9.11], [9.819, 9.632, 7.738], [4.84, 5.789, 8.884], [6.84, 1.667, 10.375], [1.594, 5.884, 10.207], [3.032, 1.046, 8.453], [4.839, 7.274, 2.529], [2.919, 2.489, 1.693], [10.432, 3.176, 7.57], [4.577, 10.828, 7.05], [1.124, 3.349, 10.917], [7.71, 10.857, 8.98], [0.399, 1.136, 6.715], [11.09, 1.349, 11.279], [3.537, 1.734, 5.945], [6.926, 5.039, 6.799], [0.229, 5.562, 8.041], [10.854, 10.069, 10.25], [2.906, 9.111, 5.7], [10.762, 0.606, 3.59], [4.144, 10.522, 10.078], [4.257, 0.286, 1.202], [4.426, 8.973, 0.917], [8.836, 0.099, 11.283], [6.559, 6.666, 4.859], [4.579, 8.242, 7.626], [7.581, 8.956, 4.098], [5.542, 9.652, 2.881], [6.404, 10.557, 0.008], [0.966, 4.104, 5.885], [5.628, 4.402, 4.737], [5.508, 9.172, 5.358], [1.691, 0.26, 2.082], [9.78, 0.929, 8.365], [7.477, 2.779, 8.251], [3.606, 4.154, 10.138], [6.591, 11.24, 4.451], [5.309, 2.009, 7.824], [0.587, 1.952, 9.11], [3.132, 11.272, 4.414], [1.594, 8.933, 11.287], [8.624, 7.702, 6.801], [1.203, 4.065, 3.179], [2.307, 0.879, 10.926], [1.806, 1.94, 4.398], [5.76, 5.021, 2.446], [2.551, 6.674, 7.862], [10.748, 10.447, 1.524], [8.292, 11.176, 6.407]], "P": [[5.878, 6.43, 1.739], [6.262, 9.772, 4.173], [0.896, 9.254, 10.05], [11.014, 1.747, 7.852], [7.244, 3.091, 9.794], [6.016, 5.501, 5.767]], "Si": [[2.541, 9.751, 4.215], [8.889, 10.938, 7.884], [2.571, 3.93, 2.332], [2.216, 4.564, 10.878], [0.84, 3.223, 4.516], [0.392, 10.902, 2.762], [4.157, 6.672, 7.734], [4.82, 10.366, 0.259], [9.623, 6.821, 5.795], [4.308, 9.349, 6.483], [7.447, 0.149, 10.484], [1.243, 6.554, 8.8], [2.802, 0.975, 1.192], [4.118, 1.069, 7.28], [11.068, 4.527, 6.902], [7.65, 7.319, 3.845], [2.813, 0.013, 9.651], [7.653, 0.869, 5.316], [10.411, 11.167, 0.119]]}}, "run_times": ["melt and quench on the learned potential PET-MAD-S 1.6 (with VASP's single points, to correct its pressure), 6 runs (98 to 103 atoms): 6,171 to 9,609 s each on 4 vCPUs (AMD EPYC).", "r²SCAN+rVV10 relaxation in VASP, 6 runs (98 to 103 atoms): 312 to 1,054 s each on 16 vCPUs (AMD EPYC).", "r²SCAN response to a field in VASP, 4 runs (98 atoms): 762 to 2,089 s each on 16 vCPUs (AMD EPYC, Intel Xeon).", "r²SCAN response to a field in VASP (again, by damped steps, as the Born charges had missed their sum rule), 3 runs (98 atoms): 1,908 to 2,510 s each on 16 vCPUs (AMD EPYC).", "r²SCAN+rVV10 force constants in VASP, 4 runs (98 atoms): 414 to 795 s each on 16 vCPUs (AMD EPYC, Intel Xeon).", "r²SCAN+rVV10 elastic constants in VASP, 6 runs (98 to 103 atoms): 766 to 1,281 s each on 16 vCPUs (AMD EPYC).", "HSE06 levels in VASP, 4 runs (98 atoms): 135 to 158 s each on 16 vCPUs (AMD EPYC, Intel Xeon).", "r²SCAN optical spectrum in VASP, 4 runs (98 atoms): 509 to 790 s each on 16 vCPUs (AMD EPYC)."]}